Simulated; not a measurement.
{"material": "amorphous Si₆₄C₃₆ at 2.368 g/cm³", "nominal_atomic_percent": {"C": 36.0, "Si": 64.0}, "how_its_cells_were_made": "Learned potentials (NEPs) cooled 6 melts of about 100 atoms (starting temperature 3000 to 3600 K) at 6.7 to 32 K/ps, at the stated density. Of several coolings of each, the amorphous one of lowest energy was annealed by the learned potential PET-MAD. The amorphous ones were 3 from the NEP fitted to PBEsol. VASP, in r²SCAN+rVV10 without spin, then relaxed each glass's atoms at 0 K. Springs hindered gas molecules from forming while it was hot. The density is an input. So fast a quench leaves far more dangling bonds than a real film has, and the composition may really crystallise or unmix.", "cell": "Number 3 of 3. One cell's values scatter about the glass's.", "atoms_in_the_cell": {"C": 36, "Si": 64}, "structure": {"method": "A learned potential's quench, last relaxed in r²SCAN+rVV10 by our DFT code.", "cubic_cell_side_angstrom": 11.607, "positions_angstrom": {"C": [[3.65, 8.62, 9.82], [10.47, 1.75, 1.96], [4.69, 1.16, 0.35], [2.97, 10.21, 0.9], [9.78, 7.96, 8.36], [9.24, 3.15, 10.04], [9.46, 2.38, 4.95], [1.83, 1.37, 8.19], [7.94, 5.44, 8.77], [11.13, 5.41, 9.32], [8.41, 11.29, 1.88], [10.52, 0.14, 10.01], [6.7, 8.18, 9.23], [10.49, 0.59, 6.88], [7.48, 0.58, 10.51], [8.31, 10.55, 8.06], [1.72, 1.66, 1.18], [10.96, 8.17, 3.14], [10.86, 11.26, 4.11], [5.36, 11.37, 2.8], [0.17, 8.26, 5.76], [1.98, 11.59, 10.59], [7.75, 0.04, 5.21], [9.81, 5.85, 6.47], [10.87, 4.38, 0.79], [9.02, 8.83, 5.38], [0.46, 2.59, 10.36], [5.97, 3.52, 9.93], [5.98, 9.89, 0.1], [11.47, 10.53, 1.16], [6.15, 9.26, 6.29], [11.13, 3.22, 7.35], [7.91, 2.11, 7.71], [0.57, 9.01, 10.44], [5.34, 0.86, 8.71], [9.01, 9.33, 10.98]], "Si": [[6.22, 8.88, 4.36], [8.99, 7.44, 0.05], [0.96, 5.84, 8.05], [9.62, 2.26, 6.89], [6.92, 2.93, 2.45], [11.39, 4.82, 6.31], [0.14, 2.63, 0.69], [8.4, 9.02, 9.14], [5.0, 2.06, 7.15], [10.04, 7.73, 6.48], [6.97, 1.7, 6.02], [7.82, 10.08, 6.28], [7.28, 4.99, 1.33], [10.14, 11.06, 8.26], [10.7, 9.4, 4.59], [0.96, 4.95, 4.12], [2.2, 2.84, 9.59], [0.66, 0.85, 9.69], [3.57, 8.44, 7.85], [8.06, 7.49, 4.26], [4.9, 1.53, 2.26], [7.72, 3.57, 9.05], [10.66, 4.94, 2.62], [10.35, 11.49, 2.29], [1.01, 7.54, 11.6], [3.59, 0.49, 7.74], [9.59, 0.5, 5.18], [4.38, 10.18, 6.41], [2.44, 1.16, 2.87], [10.74, 10.14, 11.08], [1.47, 11.44, 0.77], [0.54, 8.92, 1.96], [3.3, 6.75, 10.64], [9.11, 3.91, 0.16], [11.4, 8.96, 8.72], [9.63, 6.08, 8.37], [0.7, 1.2, 4.47], [2.94, 5.01, 8.97], [2.98, 1.48, 11.32], [2.47, 10.09, 2.7], [0.52, 1.63, 6.84], [7.71, 10.59, 0.12], [1.28, 8.04, 7.27], [5.78, 1.61, 10.44], [6.68, 5.64, 7.34], [7.85, 3.26, 4.58], [7.15, 10.95, 3.38], [0.41, 7.15, 4.3], [5.06, 4.1, 8.28], [5.87, 7.84, 7.52], [7.25, 0.43, 8.65], [5.74, 5.08, 11.12], [8.64, 1.6, 1.47], [7.23, 6.56, 10.14], [4.75, 10.9, 0.96], [9.48, 7.1, 2.43], [2.37, 9.78, 10.69], [10.93, 3.56, 9.25], [4.36, 10.18, 3.96], [9.14, 1.38, 10.67], [8.18, 5.46, 5.53], [10.7, 2.72, 3.61], [10.99, 5.92, 11.17], [5.44, 8.98, 10.32]]}}, "density": {"method": "It's an input.", "g_per_cm3": 2.37}, "pressure": {"method": "The static pressure at that density, in r²SCAN+rVV10 by our DFT code.", "known_error": "It was within 1.5 GPa of VASP's in 19 films. It depends on the quench, and isn't a prediction of a deposited film's stress.", "gpa": -5.0}, "thermal_conductivity": {"method": "Calculated by the harmonic theory of Allen and Feldman, in r²SCAN+rVV10 without spin, by our plane-wave PAW DFT code. That relaxed the cell's atoms again at its volume, to 0.003 eV/Å, and found its force constants by perturbation theory, at 500 eV and the k-point (¼, ¼, ¼). They were interpolated to 4×4×4 wavevectors, with the long-ranged forces of the Born charges. A mode's diffusivity sums its couplings to the others by the heat flux, and we gave that sum's delta function a Gaussian's standard deviation of 1.4 meV, which is four spacings of the lower half of the modes. The modes have Bose–Einstein statistics, and the structure is frozen at every temperature. Anharmonicity, the long free paths of sound waves, any electrons' heat and a film's interfaces are left out.", "known_error": "It failed its check, and can read far too low. For 17 films of silicon nitride, silicon and carbon at room temperature, it gave a median 0.7 of the measured value, and 0.4 to 1.0 for eight in ten. It told them apart no better than one constant does. Hydrogenated silicon came out at a third of the measured value, and a bulk diamond-like carbon at under a tenth. Three carbon films read 0.8 to 1.5 at room temperature, and 0.4 to 0.9 at 100 K.", "cautions": ["Some of these results are doubtful; see the notes after them."], "at_300_k_w_per_m_k": 0.844, "along_x_y_and_z_at_300_k_w_per_m_k": [0.866, 0.826, 0.839], "by_temperature_w_per_m_k": {"100 K": 0.393, "150 K": 0.581, "200 K": 0.706, "250 K": 0.788, "300 K": 0.844, "400 K": 0.911, "500 K": 0.947, "600 K": 0.968}, "notes_on_the_results": {"cautions": ["In this cell, halving or doubling the Gaussian changes the value at 100 K by 18%."]}}, "dielectric_response": {"method": "Perturbation theory in r²SCAN+rVV10 by our DFT code, on a shifted 2×2×2 mesh, with the ions' part from the harmonic modes at Γ. One soft mode can dominate that part in a cell.", "known_error": "These weren't checked against measurements, and defect levels in a quenched cell's gap can inflate them. In 16 cells the electronic constant was a median 7% above that of a method in VASP, and the static one 11%.", "electronic_dielectric_constant": 10.3, "static_dielectric_constant": 13.2, "mean_born_charges_e": {"C": -2.84, "Si": 1.6}}, "notes_on_the_results": {"remarks": ["3 of the 6 melts ended with crystallites or stacked layers, and are left out.", "The cells that count have small voids, as 3% of their volume lies over 2.5 Å from any atom."]}, "run_times": ["r²SCAN+rVV10 relaxation, perturbation theory with a field and Allen–Feldman sums in our DFT code (100 atoms): 667 s on 16 vCPUs (AMD EPYC)."]}